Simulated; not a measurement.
{"title": "Hydrogen abstraction by a radical, on α-cristobalite SiO₂(101) with 4.9 single silanols per nm²: first ZrCp(NMe₂)₃ binds at O–H and loses NMe₂ as HNMe₂; and in this step the radical H takes a hydrogen from the grafted group's NMe₂", "sort": "hydrogen abstraction by a radical", "process": "Steps of this sort occur in a plasma's half-cycle of atomic layer deposition. These molecules and this surface are one of many combinations that were calculated for comparison, and need not be a working process.", "equation": "O–Zr(C₅H₅)(NMe₂)₂* + H → O–Zr(C₅H₅)(NMe₂)(NMeCH₂)* + H₂", "notation": "A star marks what is bound to the surface. The atoms before a grafted atom count the surface's hydrogens that its ligands have taken, and it may be bonded to more. Cp is cyclopentadienyl and NMe₂ is dimethylamido.", "surface": "α-cristobalite SiO₂(101) with 4.9 single silanols per nm², carrying the product of O–H* + ZrCp(NMe₂)₃ → O–Zr(C₅H₅)(NMe₂)₂* + HNMe₂. Its Zr atom is bonded to one O of the face's own", "molecules": ["ZrCp(NMe₂)₃, (cyclopentadienyl)tris(dimethylamido)zirconium", "H, hydrogen atom"], "series": [{"series": "on α-cristobalite SiO₂(101) with 4.9 single silanols per nm²: first M(C₅H₅)(NMe₂)₃ binds at O–H and loses NMe₂ as HNMe₂; and in this step the radical H takes a hydrogen from the grafted group's NMe₂", "what_changes": "the central atom M", "here": "Zr"}, {"series": "on α-cristobalite SiO₂(101) with 4.9 single silanols per nm²: first a precursor of Zr binds at O–H and loses NMe₂ as HNMe₂; and in this step the radical H takes a hydrogen from the grafted group's NMe₂", "what_changes": "the rest of the precursor", "here": "ZrCp(NMe₂)₃"}, {"series": "on α-cristobalite SiO₂(101) with 4.9 single silanols per nm²: first ZrCp(NMe₂)₃ binds at O–H and loses NMe₂ as HNMe₂; and in this step the radical R takes a hydrogen from the grafted group's NMe₂", "what_changes": "the radical R", "here": "H"}], "method": {"slab": "The slab was cut from the bulk crystal, with two sheets of tetrahedra. Its lowest layers are held at the bulk's places, and their cut bonds are capped with H. Its top was annealed with the learned potential PET-MAD-S 1.6, and r²SCAN+rVV10 then chose among several forms. The cell has r²SCAN+rVV10's own lattice constants. For this record DFT relaxed all but the 40 held atoms of the slab's 140 (ZrSi₃₂C₉H₃₂N₂O₆₄), in a periodic cell of 12.86 by 12.86 Å at 99° (1.63 nm²) that is 27.5 Å high. Any DFT that went into making the slab beforehand, as for its lattice constants, was done in our DFT code, another plane-wave PAW code.", "dft": "Plane-wave PAW DFT in VASP 6.6.1, with a cutoff of 500 eV, the Γ point alone, Gaussian smearing of 0.01 eV and a dipole correction. Each gas is one molecule in a box, at the same cutoff. The PAW datasets are VASP's C_GW_new, H_GW, N_GW_new, O_GW_new, Si and Zr_sv_GW, whose projectors are applied in real space on slabs. Structures were converged on r²SCAN+rVV10's own forces, to 0.03 eV/Å unless a doubt says otherwise, by our optimiser, in which a learned potential only chooses the next point. Each energy is then a single point from a fresh start, with its total moment held at a whole number. Where a closed shell on a slab had orbitals that polarise easily, or a narrow gap, a start with opposed moments was tried too, and a triplet if that won, if the gap was narrow or, in r²SCAN+rVV10, if one atom had filled and empty levels close together. A molecule with a small gap was tried at other total moments. Other methods began from r²SCAN+rVV10's moments, and on a slab kept an open shell's total. The lowest state is given, and that search can miss a lower one. The values in HSE06-D3(BJ), rev-vdW-DF2 and RPBE are such single points on r²SCAN+rVV10's structures, and not those methods' own minima or saddles. RPBE has no dispersion term, so can put a state that dispersion binds, as it does a large adsorbed molecule, far too high. Short launches in RPBE start each run, seed its spins, and print the charges of r²SCAN+rVV10's orbitals, which they then hold still. Their energies and forces, of which VASP can warn, aren't used.", "search": "The radical was set down by rule at the 2 most open sites, and the path was sought in DFT from there, with no wider search. Each saddle has a negative curvature in DFT, and was followed down on both sides. Another path, or another reaction altogether, may exist.", "zero_point_terms": "They are harmonic, from the vibrations of 6 atoms at and around the reacting bonds, with all the others held. Each is for r²SCAN+rVV10's own states, and needn't suit a method whose value is between others. DFT's are from central differences of 0.03 Å, which soften the turning of an X–H, so that a free H₂'s or HF's reads up to about 200i cm⁻¹. "}, "known_errors": ["This sort of step hasn't been checked against measurements. Where 17 of our saddles' energies from the gas were set against experiments, mostly for small molecules on silicon and metals, r²SCAN+rVV10 was off by 0.38 eV on average (70% of their mean size), and too low in 16. On the same structures the error was 0.30 eV (55%) in rev-vdW-DF2, 0.28 eV (51%) in RPBE. These checks, and any counts of repeated searches, are from calculations in our DFT code, another code. On our DFT code's structures for 81 cases, VASP's barriers and energies differed from that code's by a mean 0.016 eV in r²SCAN+rVV10 (1.4% of their mean size), by 0.009 eV or less in HSE06-D3(BJ) and RPBE (under 1%), and by 0.031 eV in rev-vdW-DF2 (3%). In the 38 quickest of 64 cases that were repeated whole, r²SCAN+rVV10's values differed by a median 0.013 eV (1%). But three of those searches ended with another path or site, and had values up to fourfold, or 1.5 eV, apart.", "In our DFT code, a finer k-mesh moved barriers and reaction energies by under 0.01 eV on average (under 1%), and by 0.17 eV at most.", "Energies are electronic ones, extrapolated to no smearing, with no zero-point, thermal or entropy terms and no spin–orbit coupling. They hold for this slab and coverage, and the slab's size wasn't varied for this case."], "reacting_bonds": {"site_and_mechanism": "from a CH₃ bonded to one N", "bonds_to_form": ["H141–H130"], "bonds_to_break": ["C125–H130"]}, "outcome": "One saddle was found on the path. The path's largest rise is from the path's end to the products apart.", "values": [{"quantity": "barrier", "definition": "The energy of the saddle less that of the path's start. That minimum lies above the reactants apart in HSE06-D3(BJ), so there the rise from the gas is larger.", "eV": {"r²SCAN+rVV10": 0.0, "HSE06-D3(BJ)": 0.02, "rev-vdW-DF2": -0.03, "RPBE": -0.03}, "agreement": "The slab's 3 methods with dispersion lie on both sides of zero, and span 0.05 eV.", "zero_point_term_to_add_eV": {"r²SCAN+rVV10": -0.05}}, {"quantity": "saddle's energy from the gas", "definition": "The energy of the saddle less that of the reactants apart. It's negative where the saddle lies below the gas's level.", "eV": {"r²SCAN+rVV10": -0.07, "HSE06-D3(BJ)": 0.08, "rev-vdW-DF2": -0.14, "RPBE": 0.02}, "agreement": "The slab's 3 methods with dispersion disagree on the sign, and span 0.22 eV.", "zero_point_term_to_add_eV": {"r²SCAN+rVV10": -0.05}}, {"quantity": "reverse barrier", "definition": "The energy of the saddle less that of the path's end.", "eV": {"r²SCAN+rVV10": 0.71, "HSE06-D3(BJ)": 0.7, "rev-vdW-DF2": 0.76, "RPBE": 0.8}, "agreement": "The slab's 3 methods with dispersion span 0.06 eV, or 8% of r²SCAN+rVV10's value.", "zero_point_term_to_add_eV": {"r²SCAN+rVV10": 0.0}}, {"quantity": "largest rise", "definition": "Each method's own largest rise from one state to a later one, between the reactants and the products, among the states that it calculated. In r²SCAN+rVV10 it's from the path's end to the products apart.", "eV": {"r²SCAN+rVV10": 0.05, "HSE06-D3(BJ)": 0.08, "rev-vdW-DF2": 0.05, "RPBE": 0.04}, "agreement": "The slab's 3 methods with dispersion span 0.03 eV.", "zero_point_term_to_add_eV": {"r²SCAN+rVV10": -0.04}}, {"quantity": "adsorption energy", "definition": "The energy of the path's start less that of the reactants apart. It's negative where the gas binds, before it reacts. That state is only where the aimed path led, and no other place was searched.", "eV": {"r²SCAN+rVV10": -0.08, "HSE06-D3(BJ)": 0.06, "rev-vdW-DF2": -0.11, "RPBE": 0.04}, "agreement": "The slab's 3 methods with dispersion disagree on the sign, and span 0.17 eV. RPBE, without dispersion, has the opposite sign to r²SCAN+rVV10.", "zero_point_term_to_add_eV": {"r²SCAN+rVV10": 0.01}}, {"quantity": "reaction energy", "definition": "The energy of the products apart less that of the reactants apart. It's negative where the step releases energy. The surface after was relaxed from this path's end, and may not be in its lowest form.", "eV": {"r²SCAN+rVV10": -0.74, "HSE06-D3(BJ)": -0.55, "rev-vdW-DF2": -0.85, "RPBE": -0.8}, "agreement": "The slab's 3 methods with dispersion agree on the sign, and span 0.30 eV, or 41% of r²SCAN+rVV10's value. RPBE, without dispersion, has the same sign as r²SCAN+rVV10.", "zero_point_term_to_add_eV": {"r²SCAN+rVV10": -0.09}}, {"quantity": "reaction energy before anything leaves", "definition": "The energy of the path's end less that of the reactants apart.", "eV": {"r²SCAN+rVV10": -0.78, "HSE06-D3(BJ)": -0.61, "rev-vdW-DF2": -0.9, "RPBE": -0.78}, "agreement": "The slab's 3 methods with dispersion agree on the sign, and span 0.29 eV, or 37% of r²SCAN+rVV10's value. RPBE, without dispersion, has the same sign as r²SCAN+rVV10.", "zero_point_term_to_add_eV": {"r²SCAN+rVV10": -0.05}}, {"quantity": "desorption energy of what leaves", "definition": "The energy of the products apart less that of the path's end. It includes the surface's relaxation afterwards, and no barrier to it was searched for.", "eV": {"r²SCAN+rVV10": 0.05, "HSE06-D3(BJ)": 0.06, "rev-vdW-DF2": 0.05, "RPBE": -0.01}, "agreement": "The slab's 3 methods with dispersion agree on the sign, and span 0.01 eV.", "zero_point_term_to_add_eV": {"r²SCAN+rVV10": -0.04}}], "rate_constants": {"about": "log₁₀ of rates in s⁻¹ over one saddle at one site, by harmonic transition-state theory. Each takes its method's energies, and r²SCAN+rVV10's quantum vibrations of the atoms that the zero-point terms cover, with those under 50 cm⁻¹ raised to that. The spread is that of the methods with dispersion. It isn't the whole error, since tunnelling, other paths, anharmonic motion and the other atoms' entropy are left out. None is given where a barrier is too low for the theory, or from a molecule that the method binds by under 3kT. They haven't been checked against measurements, and aren't rates of growth or etching.", "tables": [{"of": "From the gas over the saddle. It's for a free site and an ideal gas at 1 Torr, and holds while adsorbed molecules mostly desorb again. None is given where they would mostly fill the site.", "rates": [{"celsius": 100, "log10_per_second": {"r²SCAN+rVV10": null, "HSE06-D3(BJ)": 5.1, "rev-vdW-DF2": null, "RPBE": null}}, {"celsius": 200, "log10_per_second": {"r²SCAN+rVV10": null, "HSE06-D3(BJ)": 5.2, "rev-vdW-DF2": null, "RPBE": null}}, {"celsius": 300, "log10_per_second": {"r²SCAN+rVV10": null, "HSE06-D3(BJ)": 5.3, "rev-vdW-DF2": null, "RPBE": null}}, {"celsius": 400, "log10_per_second": {"r²SCAN+rVV10": null, "HSE06-D3(BJ)": 5.3, "rev-vdW-DF2": null, "RPBE": null}}]}]}, "notes": ["A separate search over sites and conformers found no product of this equation alone that lies more than 0.05 eV below this path's.", "HSE06-D3(BJ)'s exact exchange is on VASP's coarser grid (PRECFOCK = Fast). "], "states": {"about": "All of these are r²SCAN+rVV10's, unless a key names another method. An atom's number is its place in the cell, and a bonded neighbour is any atom within about 1.3 times the sum of the covalent radii, which at a saddle can be a mere contact. Energies count from the surface before the step, with any arriving gas far away. An imaginary wavenumber is from DFT's curvature along a direction that the optimiser's model gave, so its size is roughly a lower limit. Stiff vibrations are the harmonic ones above 1300 cm⁻¹, of the atoms around the reacting bonds alone. An atom's moment is that within its Voronoi cell. A slab's gap and edges are those of the whole thin slab at its k-points, surface states and underside included, so they aren't the material's own. Where a molecule has no bound empty level, its LUMO is a state of its box. The dipole is the whole cell's, and is positive where its positive end is on top. Bader's charges are from VASP's smooth valence density, in basins that critic2 found, and in tests lay up to 0.23 e from those of our DFT code (about 6% of Si's, and 10% of H's). Bader's charges are left out where their basins were doubtful, and on a slab with covalent bonds between like atoms, where their signs can mislead. Hirshfeld's are on another scale, and are usually several times smaller. ", "in_order": [{"state": "the surface before the step", "is": "a minimum", "lengths_Å": {"C125–H130": 1.1}, "stiff_vibrations_per_cm": [1435, 1472, 1487, 2953, 2993, 3110], "bonded_neighbours_Å": {"C125": "H131 1.09, H129 1.10, H130 1.10, N124 1.44", "H130": "C125 1.10"}, "bader_charges_e": {"C125": 0.5, "H130": -0.06}, "hirshfeld_charges_e": {"C125": -0.07, "H130": 0.04}, "gap_eV": {"r²SCAN+rVV10": 4.05, "HSE06-D3(BJ)": 4.97}, "band_edges_from_the_vacuum_eV": {"r²SCAN+rVV10": {"highest_filled": -5.35, "lowest_empty": -1.3}, "HSE06-D3(BJ)": {"highest_filled": -5.95, "lowest_empty": -0.98}}, "dipole_e_Å": 0.49}, {"state": "the arriving gas", "is": "an atom of H", "bonded_neighbours_Å": {"H141": "none"}, "bader_charges_e": {"H141": 0.0}, "hirshfeld_charges_e": {"H141": 0.0}, "moments_muB": {"molecule": 1.0, "H141": 1.0}}, {"state": "the path's start", "is": "a minimum", "energy_eV": -0.08, "lengths_Å": {"H141–H130": 1.42, "C125–H130": 1.14}, "stiff_vibrations_per_cm": [1405, 1425, 1461, 2330, 2980, 3110], "bonded_neighbours_Å": {"C125": "H131 1.09, H129 1.10, H130 1.14, N124 1.43", "H130": "C125 1.14", "H141": "none"}, "bader_charges_e": {"C125": 0.45, "H130": 0.03, "H141": -0.07}, "hirshfeld_charges_e": {"C125": -0.06, "H130": 0.0, "H141": -0.02}, "moments_muB": {"cell": 1.0, "H141": 0.79}, "gap_eV": {"r²SCAN+rVV10": 2.38, "HSE06-D3(BJ)": 3.23}, "dipole_e_Å": 0.35}, {"state": "the saddle", "is": "a saddle", "energy_eV": -0.07, "lengths_Å": {"H141–H130": 1.21, "C125–H130": 1.19}, "angles_deg": {"C125–H130–H141": 178}, "imaginary_wavenumber_per_cm": 474, "stiff_vibrations_per_cm": [1367, 1385, 1458, 1666, 2990, 3116], "bonded_neighbours_Å": {"C125": "H131 1.09, H129 1.10, H130 1.19, N124 1.41", "H130": "C125 1.19", "H141": "none"}, "hirshfeld_charges_e": {"C125": -0.05, "H130": -0.01, "H141": -0.04}, "moments_muB": {"cell": 1.0, "H141": 0.68, "C125": 0.15}, "gap_eV": {"r²SCAN+rVV10": 2.19, "HSE06-D3(BJ)": 2.92}, "dipole_e_Å": 0.26}, {"state": "the path's end", "is": "a minimum", "energy_eV": -0.78, "lengths_Å": {"H141–H130": 0.75, "C125–H130": 2.73}, "stiff_vibrations_per_cm": [1490, 3126, 3246, 4316], "bonded_neighbours_Å": {"C125": "H131 1.08, H129 1.08, N124 1.35", "H130": "H141 0.75", "H141": "H130 0.75"}, "hirshfeld_charges_e": {"C125": -0.06, "H130": -0.01, "H141": -0.01}, "moments_muB": {"cell": 1.0, "C125": 0.48, "Zr112": 0.2}, "gap_eV": {"r²SCAN+rVV10": 1.53, "HSE06-D3(BJ)": 2.15}, "dipole_e_Å": 0.42}, {"state": "the surface after the step", "is": "a minimum", "stiff_vibrations_per_cm": [1491, 3128, 3248], "bonded_neighbours_Å": {"C125": "H131 1.08, H129 1.08, N124 1.35"}, "hirshfeld_charges_e": {"C125": -0.06}, "moments_muB": {"cell": 1.0, "C125": 0.49, "Zr112": 0.2}, "gap_eV": {"r²SCAN+rVV10": 1.55, "HSE06-D3(BJ)": 2.16}, "band_edges_from_the_vacuum_eV": {"r²SCAN+rVV10": {"highest_filled": -3.57, "lowest_empty": -2.02}, "HSE06-D3(BJ)": {"highest_filled": -3.89, "lowest_empty": -1.74}}, "dipole_e_Å": 0.43}, {"state": "the leaving gas", "is": "a molecule of H₂", "lengths_Å": {"H141–H130": 0.74}, "stiff_vibrations_per_cm": [4384], "bonded_neighbours_Å": {"H130": "H141 0.74", "H141": "H130 0.74"}, "bader_charges_e": {"H130": 0.0, "H141": 0.0}, "hirshfeld_charges_e": {"H130": 0.0, "H141": 0.0}, "homo_lumo_gap_eV": {"r²SCAN+rVV10": 10.86, "HSE06-D3(BJ)": 11.46}}]}, "structures": {"about": "Positions in Å of the reacting groups and the atoms that hold them, with the vacuum along +z. The slab is periodic in its plane, so two bonded atoms may be printed a cell apart. The minima and saddles are r²SCAN+rVV10's.", "the path's start": "N124 -0.68 11.18 16.41; C125 -1.58 10.38 17.18; H129 -2.40 9.98 16.57; H130 -2.09 11.02 17.98; H131 -1.08 9.57 17.70; H141 -2.68 11.94 18.89", "the saddle": "N124 -0.74 11.16 16.40; C125 -1.64 10.40 17.19; H129 -2.52 10.07 16.63; H130 -2.08 11.07 18.07; H131 -1.15 9.56 17.68; H141 -2.49 11.78 18.95", "the path's end": "N124 -0.71 11.13 16.41; C125 -1.54 10.32 17.10; H129 -2.61 10.41 16.99; H130 -1.22 12.19 19.06; H131 -1.12 9.54 17.72; H141 -1.10 12.73 19.56"}, "run_times": ["search for the lowest product with the learned potential PET-MAD and D3(BJ), 2 runs (141 to 150 atoms): 558 to 1,082 s each on 16 vCPUs (AMD EPYC).", "first guesses at the step's saddles with the learned potential PET-MAD and D3(BJ) (150 atoms): 723 s on 16 vCPUs (AMD EPYC).", "relaxations with a learned potential, and not DFT (140 atoms): 39 s on one shared H100.", "checks of the proposed structures with the learned potential PET-MAD and D3(BJ) (150 atoms): 91 s on 8 vCPUs (Intel Xeon).", "r²SCAN+rVV10 relaxation in VASP, with the learned potential PET-MAD choosing the steps (112 atoms): 765 s on 16 vCPUs (AMD EPYC).", "r²SCAN+rVV10 single point in VASP, after a rough start in RPBE, 14 runs (112 to 141 atoms): 283 to 1,574 s each on 32 vCPUs (AMD EPYC, Intel Xeon).", "r²SCAN+rVV10 relaxation of a molecule in VASP, with the learned potential PET-MAD choosing the steps, 3 runs (1 to 38 atoms): 98 to 7,371 s each on 8 vCPUs (AMD EPYC).", "r²SCAN+rVV10 single point of a molecule in VASP, after a rough start in RPBE, 3 runs (1 to 38 atoms): 136 to 774 s each on 8 vCPUs (AMD EPYC, Intel Xeon).", "r²SCAN+rVV10 relaxation in VASP, with the learned potential PET-MAD choosing the steps, 10 runs (139 to 140 atoms): 585 to 3,887 s each on 32 vCPUs (AMD EPYC, Intel Xeon).", "r²SCAN+rVV10 search for saddles and their ends in VASP, with the learned potential PET-MAD choosing the steps (141 atoms): 10,664 s on 32 vCPUs (AMD EPYC).", "rev-vdW-DF2 single point of a molecule in VASP, after a rough start in RPBE, 2 runs (1 to 2 atoms): 52 to 63 s each on 8 vCPUs (AMD EPYC, Intel Xeon).", "RPBE single point of a molecule in VASP, after a rough start in RPBE, 2 runs (1 to 2 atoms): 29 to 33 s each on 8 vCPUs (AMD EPYC, Intel Xeon).", "HSE06-D3(BJ) single point of a molecule in VASP, after a rough start in RPBE, 2 runs (1 to 2 atoms): 37 to 40 s each on 8 vCPUs (AMD EPYC, Intel Xeon).", "rev-vdW-DF2 single point in VASP, after a rough start in RPBE, 5 runs (139 to 141 atoms): 321 to 943 s each on 16 vCPUs (AMD EPYC, Intel Xeon).", "RPBE single point in VASP, after a rough start in RPBE, 5 runs (139 to 141 atoms): 287 to 516 s each on 16 vCPUs (AMD EPYC, Intel Xeon).", "HSE06-D3(BJ) single point in VASP, after a rough start in RPBE, 5 runs (139 to 141 atoms): 883 to 1,837 s each on 32 vCPUs (AMD EPYC, Intel Xeon).", "r²SCAN+rVV10 force constants by finite differences in VASP, 5 runs (139 to 141 atoms): 4,029 to 6,787 s each on 32 vCPUs (AMD EPYC, Intel Xeon).", "r²SCAN+rVV10 force constants by finite differences in VASP, 2 runs (1 to 2 atoms): 332 to 417 s each on 8 vCPUs (AMD EPYC)."]}